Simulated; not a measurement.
{"formula": "Ag2Ga2Al3", "space_group": "P-1", "property": "electric field gradients and quadrupole couplings", "method": {"name": "r²SCAN", "program": "dft", "known_error": "In our tests on 74 crystals, 83 quadrupole couplings of various elements lay typically 10% from the measured ones, and within 25% four times in five, though small ones can be far off."}, "notes": ["The gradients are for atoms at rest. Vzz is the tensor's principal value of largest size. A coupling is the size of eQVzz/h, for the isotope's tabulated quadrupole moment Q (Stone, IAEA, INDC(NDS)-0833, 2021). A site's number counts its element's sites in the structure's order.", "The remaining notes are on the crystal's structure and ground state.", "The crystal's structure is within 0.1 Å of space group C2/m."], "caution": "Some of these results are doubtful; see the notes after them.", "structure": {"cell": {"a": 4.057, "b": 4.944, "c": 6.423, "alpha": 96.51, "beta": 90.5, "gamma": 113.75}, "sites": [["Ag", "2i", 0.43, 0.8563, 0.2752], ["Ga", "2i", 0.1449, 0.2883, 0.4235], ["Al", "1a", 0, 0, 0], ["Al", "2i", 0.2833, 0.5682, 0.857]], "relaxed_in": "r²SCAN", "starting_structure": "a calculated one from the Alexandria database"}, "values": {"sites": {"Ag": {"Vzz_1e21_V_per_m2": -0.7, "asymmetry": 0.77}, "Ga": {"Vzz_1e21_V_per_m2": 1.61, "asymmetry": 0.76, "isotope": "69Ga", "quadrupole_coupling_size_MHz": 6.67, "highest_NQR_line_MHz": 3.64}, "Al1": {"Vzz_1e21_V_per_m2": -0.93, "asymmetry": 0.54, "Vzz_axis": "at 67° to its shortest bond (to Ag)", "isotope": "27Al", "quadrupole_coupling_size_MHz": 3.3, "highest_NQR_line_MHz": 0.942}, "Al2": {"Vzz_1e21_V_per_m2": 0.46, "asymmetry": 0.56, "Vzz_axis": "along its bonds to Ag and Ga", "isotope": "27Al", "quadrupole_coupling_size_MHz": 1.63, "highest_NQR_line_MHz": 0.464}}}, "ground_state": {"method": "r²SCAN", "program": "dft", "energy_above_hull_meV_per_atom": 100, "magnetic_order": "none"}, "notes_on_the_results": {"notes": ["At Al2, a coarser mesh of k-points changes the gradient by 5%.", "By Löwdin's projections, Al1's p orbital along the axis of Vzz holds 0.74 electrons, and the two across it 0.73 each on average; Al2's p orbital along the axis of Vzz holds 0.72 electrons, and the two across it 0.72 each on average. These counts move charge from anions to cations, so they compare only between sites with like neighbours, and to about 0.03 electron. In our tests an imbalance of under 0.2 electron followed the gradient poorly.", "At Ag and Ga, a coarser mesh of k-points may change the gradient by up to a quarter, or by 0.04 × 10²¹ V/m² where it is small."]}, "run_times": {"this_property": ["r²SCAN single point with electric field gradients, 2 runs (7 atoms): 21 s (1,760 k-points) and 46 s (3,740 k-points) on 16 vCPUs (AMD EPYC).", "r²SCAN single point (7 atoms, 840 k-points): 17 s on 16 vCPUs (AMD EPYC).", "Together these used 22 vCPU-minutes."]}}